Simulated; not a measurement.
{"formula": "Ba3Au4Ga2", "space_group": "C2/m", "property": "electric field gradients and quadrupole couplings", "method": {"name": "r²SCAN", "program": "dft", "known_error": "These runs use's own PAW data, which differ from the ground state's."}, "notes": ["The gradients are for atoms at rest. Vzz is the tensor's principal value of largest size. A coupling is the size of eQVzz/h, for the isotope's tabulated quadrupole moment Q (Stone, IAEA, INDC(NDS)-0833, 2021). A site's number counts its element's sites in the structure's order.", "Spin–orbit coupling is left out, which can move the gradients at and beside Au. In our tests it moved some heavy elements' by next to nothing, and Bi's in Bi₂Se₃ by over half."], "caution": "Some of these results are doubtful; see the notes after them.", "values": {"sites": {"Ba1": {"Vzz_1e21_V_per_m2": -7.56, "asymmetry": 0.15, "isotope": "137Ba", "quadrupole_coupling_size_MHz": 43.1, "highest_NQR_line_MHz": 21.6}, "Ba2": {"Vzz_1e21_V_per_m2": -7.23, "asymmetry": 0.28, "isotope": "137Ba", "quadrupole_coupling_size_MHz": 41.3, "highest_NQR_line_MHz": 20.9}, "Au1": {"Vzz_1e21_V_per_m2": 31.0, "asymmetry": 0.62, "Vzz_axis": "at 87° to its shortest bond (to Ga)", "isotope": "197Au", "quadrupole_coupling_size_MHz": 410, "highest_NQR_line_MHz": 217}, "Au2": {"Vzz_1e21_V_per_m2": 31.9, "asymmetry": 0.45, "Vzz_axis": "at 88° to its shortest bond (to Ga)", "isotope": "197Au", "quadrupole_coupling_size_MHz": 422, "highest_NQR_line_MHz": 218}, "Ga": {"Vzz_1e21_V_per_m2": 8.85, "asymmetry": 0.12, "isotope": "69Ga", "quadrupole_coupling_size_MHz": 36.6, "highest_NQR_line_MHz": 18.3}}}, "structure": {"cell": {"a": 12.263, "b": 4.646, "c": 9.192, "beta": 103.12}, "sites": [["Ba", "2a", 0, 0, 0], ["Ba", "4i", 0.3363, 0, 0.3256], ["Au", "4i", 0.0638, 0, 0.3845], ["Au", "4i", 0.2865, 0, 0.9308], ["Ga", "4i", 0.3867, 0, 0.7097]], "relaxed_in": "r²SCAN", "starting_structure": "a calculated one from the Alexandria database"}, "ground_state": {"method": "r²SCAN", "program": "dft", "energy_above_hull_meV_per_atom": 51, "magnetic_order": "none"}, "notes_on_the_results": {"notes": ["By Löwdin's projections in the DFT code, Au1's d orbitals hold 9.65 electrons, and dxy + dx²−y² − (dxz + dyz)/2 − dz² is −0.04, with z along the axis of Vzz; Au2's d orbitals hold 9.69 electrons, and dxy + dx²−y² − (dxz + dyz)/2 − dz² is −0.02, with z along the axis of Vzz. These counts move charge from anions to cations, so they compare only between sites with like neighbours, and to about 0.03 electron. A positive imbalance makes Vzz more positive, but uneven p orbitals, which aren't counted, often outweigh it.", "The gradient at Au1 and Au2 is less sure than the known error says. Those of linear gold(I) were 11 to 38% too small, and those of square-planar gold(III) up to 1.9 mm/s off, most of all where the measured one is near zero.", "At Ba1, Ba2 and Ga, a coarser mesh of k-points may change the gradient by up to a quarter, or by 0.04 × 10²¹ V/m² where it is small."]}, "run_times": {"this_property": ["r²SCAN single point with electric field gradients (9 atoms, 1,620 k-points): 51 s on 16 vCPUs (Intel Xeon).", "r²SCAN single point with electric field gradients on a coarser k-mesh as a check (9 atoms, 768 k-points): 2.7 min on 4 vCPUs (Intel Xeon).", "r²SCAN single point (9 atoms, 384 k-points): 16 s on 16 vCPUs (AMD EPYC).", "Together these used 29 vCPU-minutes."]}}